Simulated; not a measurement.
{"formula": "TiN", "space_group": "Fm-3m", "property": "the elastic constants, and the bulk, shear and Young's moduli, in a hybrid", "method": {"name": "small strains in a hybrid, starting from the crystal as relaxed in r²SCAN0", "program": "dft", "run_in": "r²SCAN0", "by_quantity": ["elastic constant C₁₁, elastic constant C₁₂, elastic constant C₁₃, elastic constant C₃₃, elastic constant C₄₄, elastic constant C₆₆, isotropic Poisson's ratio, isotropic shear modulus, isotropic Young's modulus: r²SCAN0; perhaps far from converged in the k-mesh"], "in_general": "The crystal is strained slightly along each independent direction, in the hybrid that relaxed it and its own magnetic order. Each cell's atoms are relaxed on a coarse k-mesh, and r²SCAN's change of stress on a fine one corrects for that, except in a magnetic or correlated insulator, or where a strain nearly closes r²SCAN's gap. The moduli are Hill's means at 0 K. The DFT code relaxes the crystal and each strained cell's atoms, and gives the stresses. Our own scripts combine them and fit the constants.", "caveats": ["A hybrid's shear constants of a metal may be far from converged on this k-mesh, and any instability may be the mesh's. In one test in PBE0, C₁₁ − C₁₂ ran from −29 to +86 GPa over five meshes."]}, "caution": "Some of these results are doubtful; see the notes after them.", "values": {"bulk_modulus_in_GPa": 324, "shear_modulus_in_GPa": 217, "Young's_modulus_in_GPa": 532}, "structure": {"cell": {"a": 4.204}, "sites": [["Ti", "4a", 0, 0, 0], ["N", "4b", 0.5, 0.5, 0.5]], "relaxed_in": "r²SCAN0", "starting_structure": "a measured one from the Crystallography Open Database"}, "notes_on_the_results": {"notes": ["The DFT code strained the relaxed crystal in r²SCAN0. Its largest moment is 0.14 μB. Its stresses are corrected for a coarse k-mesh by runs of r²SCAN. r²SCAN has next to no gap there, so that correction is rough. With unscreened exchange a metal's shear constants may be further off. In our tests of HSE06 on six metals, a third fewer k-points along each axis of the coarse mesh moved the bulk modulus by up to 1% and the shear modulus by up to 17%. None of the six had moments, and a magnet's moduli may move more.", "Elastic constants in GPa (atoms relaxed under strains of about 2%, averaged over magnetic domains): C₁₁ = 677, C₁₂ = 147, C₄₄ = 189.", "A polycrystal, by Hill's mean: bulk modulus 324 GPa, shear modulus 217 GPa, Young's modulus 532 GPa, Poisson's ratio 0.23.", "Held at the hybrid's lattice and not its own, and with its atoms relaxed, r²SCAN gives a bulk modulus of 324 GPa and a shear modulus of 213 GPa."], "on_the_method": {"caveats": ["The DFT code strained the relaxed crystal in r²SCAN0. Its largest moment is 0.14 μB. Its stresses are corrected for a coarse k-mesh by runs of r²SCAN.", "r²SCAN has next to no gap there, so that correction is rough. With unscreened exchange a metal's shear constants may be further off. In our tests of HSE06 on six metals, a third fewer k-points along each axis of the coarse mesh moved the bulk modulus by up to 1% and the shear modulus by up to 17%."]}}, "run_times": {"this_calculation": ["r²SCAN relaxation in a fixed cell for the elastic constants, 18 runs (4 atoms, 8,750 k-points, spin-polarised, 1 step): 22 s to 3.2 min each on 16 vCPUs, summing to 18 min.", "r²SCAN0 relaxation in a fixed cell for the elastic constants, 18 runs (4 atoms, 648 k-points, spin-polarised, 1 step): 4.9 to 14 min each on 16 vCPUs, summing to 2.6 h.", "r²SCAN single point for the elastic constants, 9 runs (4 atoms, 648 k-points): 3 to 10 s each on 4 vCPUs (Intel Xeon), summing to 54 s.", "r²SCAN single point for the elastic constants, 9 runs (4 atoms, 8,750 k-points): 6 to 23 s each on 16 vCPUs, summing to 1.8 min.", "The DFT code, check of an input that wasn't run for the elastic constants, unfinished: 1 s on 16 vCPUs (Intel Xeon).", "Together these used 47 vCPU-hours."]}}